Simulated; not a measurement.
{"what": "The passage of one Ag atom through monolayer 1H-WSe₂ with a vacancy of one W and all its six Se neighbours.", "series": ["Metals through monolayer 1H-WSe₂ with a vacancy of one W and all its six Se neighbours (the metal changes)", "Ag through openings in monolayer 1H-WSe₂ (the opening changes)"], "method": "Plane-wave PAW DFT in our DFT code, with a smooth cutoff about 450 eV, Gaussian smearing of 0.01 eV, a dipole correction and a search for lower electronic states at each minimum and top. Structures, and every value that names no other method, are from r²SCAN+rVV10 on Γ alone, at its own lattice constant. The values of HSE06+rVV10, rev-vdW-DF2, RPBE are single points at those structures, and not their own minima or saddles. HSE06's rVV10 has our DFT code's own fitted damping. RPBE has no dispersion. Each value under energies includes the change that r²SCAN+rVV10 gave on a Γ-centred 3×3 k-mesh. The periodic cell is neutral, with one guest, and the sheet free-standing, with no substrate, metal film or field. Energies are static, with no zero-point or thermal terms, and with collinear spin and no spin–orbit coupling.", "search": "The learned potential PET-MAD-S 1.6 proposed the structures: it dropped the atom on up to ten spots of each face (or of one, where they're alike) and put it at 16 random places in the sheet, all within 3.9 Å of the defect's middle. The minima and tops given here were then relaxed in r²SCAN+rVV10, with every atom free and the cell fixed, the tops by a climbing elastic band. The atom was also dropped into the widest channel in r²SCAN+rVV10 itself. The path is the lowest over all those hops, which may be joined through copies by symmetry. Hops that looked far lower than the highest weren't climbed. No path was tried on which the atom stays behind in place of one of the sheet's, so a lower route may exist.", "lab_check": "The barriers are unchecked, as we found no measured one for a metal's passage through a known opening. Against related measurements, mostly on supported sheets or bulk crystals, r²SCAN+rVV10 missed two of our marks. Taking a top under the free atom's energy plus 0.3 eV as passable, it gave 4 of 5 reported outcomes (3 of them inferred with DFT's help), but not the only one that was blocked, Au at bilayer silica. For K on graphene it gave a binding 46% (0.46 eV) stronger, and a height just over 7% lower, than those on graphite, against marks of 25% and 7%. It met our marks on 6 bond lengths in graphene's holes (1.2% off on average; 4 are EXAFS fits of N-doped carbon powders) and on adatoms' sites and magnetism (5 of 6 right, but not Co's site).", "known_errors": "The search can miss a lower path or minimum. A second one, with other random starts and twice the effort, moved 5 of 58 random cases' barriers by over 0.1 eV: one down by 0.4 eV (53%), and four up by 8 to 14%. Another learned potential led DFT to a barrier over 0.1 eV lower in 2 of 27 (by 4 to 5%), and to such a deeper minimum in 1 of 28 (by 7% of its binding). Cells about twice as large moved 10 barriers by 0.05 eV on average (1.5% of their mean, but 45% of the smallest), and their binding energies by up to 7%, though the cases that depend most on the k-mesh weren't among them. In 4 cases VASP, on the same structures, differed by up to 0.02 eV in the barrier (at most 8%) and up to 0.13 eV in the binding energy (29% of that one).", "definitions": "A minimum counts if the guest has pulled none of the sheet's atoms from its place and lies within 4.7 Å of the defect's axis, or else only where no other was found. A landing is the lowest such one that an atom dropped from that side relaxed into, which can lie within the sheet, or at which the proposed paths stopped at over 2.2 Å from the middle on that side, if the way from there has the same top. A barrier is the path's top over that landing, so it leaves out the energy to get away again afterwards. The binding energy is the free atom's and the empty sheet's, less that of the deepest minimum that counts, which needn't lie on the path. A height is over the sheet's middle plane, as that lies about the atom. The solid metal is fcc Ag.", "empty_sheet": {"cell": "W26Se48", "unstrained_lattice_constant_A": 3.299, "faces_are_alike": true, "widest_straight_channel_radius_to_the_nuclei_A": 3.27, "cell_moment_muB": {"r²SCAN+rVV10": 0.0, "HSE06+rVV10": 0.0, "rev-vdW-DF2": 0.0, "RPBE": 0.0}, "highest_filled_and_lowest_empty_level_from_the_upper_vacuum_eV": {"r²SCAN+rVV10": [-5.24, -4.92], "HSE06+rVV10": [-5.53, -4.79]}, "about": "This is the lowest form that was found from starts near the plain cut. One whose atoms have hopped to other sites could be lower.", "largest_move_as_the_opening_relaxed_A": 0.46}, "free_atom_moment_muB": {"r²SCAN+rVV10": 1.0, "HSE06+rVV10": 1.0, "rev-vdW-DF2": 1.0, "RPBE": 1.0}, "outcome": "From above the atom relaxes as far as it does from below, so no barrier was found on the way in. What holds it back is the depth of its minimum. In r²SCAN+rVV10 the opening holds the atom 3.7 eV more tightly than the perfect sheet does, so getting away costs more than passing.", "energies": {"barrier_from_above_eV": {"r²SCAN+rVV10": 0.0}, "binding_energy_eV": {"r²SCAN+rVV10": 4.44, "HSE06+rVV10": 4.33, "rev-vdW-DF2": 3.94, "RPBE": 3.33}, "deepest_minimum_over_the_solid_metal_eV": {"r²SCAN+rVV10": -1.27}, "deepest_minimum_over_an_adatom_on_the_perfect_sheet_eV": {"r²SCAN+rVV10": -3.73, "HSE06+rVV10": -3.72, "rev-vdW-DF2": -3.36, "RPBE": -3.26}}, "agreement": {"binding_energy": "The 4 functionals span 1.11 eV (25% of r²SCAN+rVV10's value), and agree on the sign."}, "landing_from_above": {"height_A": -0.0, "nearest_neighbours_A": {"W": [3.14, 3.14, 3.14, 3.14, 3.15, 3.15]}, "guest_hirshfeld_moment_muB": 0.14, "guest_bader_charge_e": -0.15, "largest_move_of_a_sheet_atom_A": 0.17, "cell_moment_muB": {"r²SCAN+rVV10": 5.0, "HSE06+rVV10": 5.0, "rev-vdW-DF2": 5.0, "RPBE": 5.0}, "highest_filled_and_lowest_empty_level_from_the_upper_vacuum_eV": {"r²SCAN+rVV10": [-5.3, -4.94], "HSE06+rVV10": [-5.55, -4.81]}}, "structures": {"about": "Cartesian positions in Å, from r²SCAN+rVV10, of the guest and of 24 of the sheet's atoms about its way.", "cell": [[14.846, 8.572, 0.0], [-14.846, 8.572, 0.0], [0.0, 0.0, 17.0]], "empty": ["W 3.24 -0.38 0.00", "Se 4.90 -1.01 1.70", "Se 4.90 -1.01 -1.70", "Se -2.94 1.70 1.58", "Se -2.94 1.70 -1.58", "W -1.34 2.98 0.00", "Se -1.60 4.74 1.70", "Se -1.60 4.74 -1.70", "W 1.35 2.98 0.00", "Se 2.91 1.67 1.58", "Se 2.91 1.67 -1.58", "Se 1.60 4.74 1.71", "Se 1.60 4.74 -1.71", "W -1.91 -2.66 0.00", "Se 0.01 -3.35 1.58", "Se 0.01 -3.35 -1.58", "W 1.95 -2.62 0.00", "Se 3.32 -3.74 1.70", "Se 3.32 -3.74 -1.70", "Se -3.31 -3.75 1.71", "Se -3.31 -3.75 -1.71", "Se -4.90 -0.99 1.70", "Se -4.90 -0.99 -1.70", "W -3.25 -0.33 0.00"], "landing_from_above": ["Ag 0.00 0.00 0.00", "W 3.13 -0.25 0.00", "Se 4.85 -0.95 1.67", "Se 4.85 -0.95 -1.67", "Se -2.98 1.72 1.62", "Se -2.98 1.72 -1.62", "W -1.35 2.84 0.00", "Se -1.60 4.67 1.67", "Se -1.60 4.67 -1.67", "W 1.35 2.84 0.00", "Se 2.98 1.72 1.62", "Se 2.98 1.72 -1.62", "Se 1.60 4.67 1.67", "Se 1.60 4.67 -1.67", "W -1.78 -2.59 0.00", "Se 0.00 -3.44 1.62", "Se 0.00 -3.44 -1.62", "W 1.78 -2.59 0.00", "Se 3.25 -3.73 1.67", "Se 3.25 -3.73 -1.67", "Se -3.25 -3.73 1.67", "Se -3.25 -3.73 -1.67", "Se -4.85 -0.95 1.67", "Se -4.85 -0.95 -1.67", "W -3.13 -0.25 0.00"]}, "run_times": ["relaxation with r²SCAN+rVV10 in our DFT code (3 atoms): 8 s on 8 vCPUs (AMD EPYC).", "starting structures, relaxed by the learned potential PET-MAD-S 1.6 (74 atoms): 56 s on 4 vCPUs (AMD EPYC).", "r²SCAN+rVV10 relaxations in our DFT code, with searches for lower electronic states, 22 runs (74 to 75 atoms): 590 to 1,868 s each on 16 vCPUs (AMD EPYC).", "a search for resting places and paths, by the learned potential PET-MAD-S 1.6 (75 atoms): 209 s on 8 vCPUs (AMD EPYC).", "single points in our DFT code, with searches for lower electronic states, by r²SCAN+rVV10, rev-vdW-DF2, RPBE, 3 runs (1 to 75 atoms): 30 to 1,605 s each on 16 vCPUs (AMD EPYC, Intel Xeon).", "HSE06+rVV10 single point in our DFT code, started from r²SCAN+rVV10's, with searches for lower electronic states, 2 runs (74 to 75 atoms): 57 to 120 s each on one H200.", "HSE06+rVV10 single point in our DFT code, started from r²SCAN+rVV10's, with searches for lower electronic states (1 atoms): 14 s on one H100.", "r²SCAN+rVV10 relaxation of the solid metal in our DFT code (1 atoms): 7 s on 8 vCPUs (AMD EPYC)."]}